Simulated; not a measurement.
{"kind": "the pinning of a ferroelectric domain wall by a point defect", "material": "HfO₂", "phase": "the polar orthorhombic phase (Pca2₁), with its long axis a, its polar and spacer layers of oxygen stacked along b, and its polar axis c. Its non-polar parent is taken as the cubic fluorite", "condition": "on its own relaxed lattice", "wall": "180° wall on (100), with the tetragonal pattern reversed and the polar layers in register", "domains": "B is A under the operation (a,b,−c) about a cation's site of the cubic fluorite. The tetragonal pattern is the oxygen columns' alternating shift along a.", "route": "As the wall moves, the threefold oxygens pass through the cations' plane, into the next tetrahedron along c.", "defect": "W in place of Hf, with a charge of +2", "site": "at (0, 0, 0) of the non-polar parent's cell", "method": "Plane-wave PAW DFT at 0 K, with no applied field and no zero-point energy, in our DFT code, whose builds are named with the runs below. The main method is r²SCAN+rVV10, on whose forces the structures were relaxed. The periodic cell has 192 sites and two walls, and is 42 Å long. Its vectors are held at the clean cell's, midway through a step. The defect repeats every 7.1 Å along the wall, one to 51 Å², and every energy is for that area. A uniform background balances its charge, with no correction. Its images make a charged sheet, whose field can attract a wall that is more polarisable than a domain. One wall was put at 6 places, 2.6 Å apart. At each, the defect began on its own site, wherever the switching had carried that, and its diffusion wasn't searched. Deep in a domain the defect lies 11.8 Å or more from either wall. Each time DFT relaxed it, the learned potential PET-MAD then relaxed 11 shaken copies, and DFT tried the lowest other forms that it found, and those from the wall's other places, if any. PET-MAD also relaxed up to 10 starts each time with one nearby oxygen moved by about 1 Å. DFT tried up to three low forms from those, and any like forms from the other places, short of a hop, which lowered none of the structures. A wall's stated distance leaves out any slide or lean of under a fifth of a step. At its lowest place, the host's moves and any empty site count from a clean cell whose wall lies only about there, which can shift them by 0.1 Å or more. A climbing elastic band joins each place to the next. It began on the clean wall's path, and on another too where PET-MAD found a lower one from other orders of the moving rows. Those bands passed a lower form, which was relaxed as a further place, without shaken copies. Its band was split there, and the parts were relaxed again. The values in r²SCAN, PBEsol, LDA and HSE06 are single points on the main method's structures, stretched to each one's own lattice, which tend to agree better than separate relaxations would. Our DFT code's energies are on a shifted 2×2×1 k-mesh, at a cutoff of 540 eV (510 in HSE06). Its search for lower electronic states was on for each of those points, which were closed shells, without spin.", "numerical_checks": "For 55 cases in AlN, GaN and ZnO, a cell of 1.5 or 2 times the area, with longer columns, changed 54 bindings by 0.012 eV on average (7% of their mean size, and 0.15 eV at most, though some under 0.04 eV rose by half or more), and one by 0.22 eV, or 46% (GaN's N vacancy with a charge of +3, which took another form in the wider cell). But the barrier through the defect, less the clean wall's, fell in 46 of the 47 that have one, on average by about 100% of its mean size, and in nine enough to change its sign. For three defects in PbTiO₃, at 2.25 times the area, those two changes were 27% and 87%. For six at HfO₂'s Pbca wall, at twice the area, they were 7% and 104%, and for a charged vacancy the second changed sign. At another of HfO₂'s (010) walls three bindings fell by 8 to 38%, most for a charged vacancy that had held the wall partway through a step. So barriers, and such bindings, hold only for the cell that is named. Other walls of fluorites, and the niobates, hadn't been compared so. In 16 cases VASP's bindings on the same structures differed by 4% on average. Three times as many shaken copies changed none of 15 defects in AlN, HfO₂ and PbTiO₃ by over 1 meV, but shakes can miss a lower form altogether. Only fluorites can have had such starts, and the method says if they did. ", "series": ["The 180° wall on (100), with the tetragonal pattern reversed and the polar layers in register, moving so that the threefold oxygens pass through the cations' plane, into the next tetrahedron along c, in HfO₂, on its own relaxed lattice, with a defect at (0, 0, 0) of the non-polar parent's cell, in a supercell of 192 sites, changing the defect", "The 180° wall on (100), with the tetragonal pattern reversed and the polar layers in register, moving so that the threefold oxygens pass through the cations' plane, into the next tetrahedron along c, with W in place of a cation, with a charge of +2, at (0, 0, 0) of the non-polar parent's cell, in a supercell of 192 sites, changing the crystal"], "lab_check": "No measured wall energy, barrier or binding energy was found for HfO₂ or ZrO₂, so these values are unchecked. Of the first twelve 180° walls calculated in Hf₀.₅Zr₀.₅O₂, the main method's lowest is the one that is locally Pbca, which is the one that has been imaged (PMC8814215). That is a weak test, since earlier calculations agree. A preprint's line scans find more La at two of HfO₂'s walls than in the domains (arXiv:2603.15041), and our mark, set beforehand, was that La paired with a vacancy binds by over 0.05 eV at more than half of the walls. It does so at four of the six that were calculated, one of them by only 0.07 eV, and the other two give no binding, since the vacancy hops. That too is weak, as it tests only a sign, and our rule for telling a hop was settled after those runs.", "frame": "The wall lies in the xy plane, with the domain A above it and B below, and a step moves it upwards, so that B grows. From the non-polar parent, A's cations are shifted against its anions towards +x, and B's towards −x, and at a 90° wall both towards +z as well. A row is a line of atoms along x.", "meanings": "The binding energy is how far the lowest of the wall's places lies below the defect deep in the domain that it prefers. It's about zero or negative for a defect that repels the wall. The highest climb is the largest rise from any place to a later one as the wall passes, where steps beyond those calculated are taken to have the clean barrier.", "binding_energy_eV": {"r²SCAN+rVV10": 0.157, "r²SCAN": 0.16, "PBEsol": 0.16, "LDA": 0.165, "HSE06": 0.163}, "energy_deep_in_B_less_that_deep_in_A_eV": {"r²SCAN+rVV10": 0.003, "r²SCAN": 0.003, "PBEsol": 0.003, "LDA": 0.004, "HSE06": 0.003}, "clean_wall's_barrier_eV": {"r²SCAN+rVV10": 0.097, "r²SCAN": 0.09, "PBEsol": 0.103, "LDA": 0.124, "HSE06": 0.097}, "barrier_of_the_step_through_the_defect_upwards_and_downwards_eV": {"r²SCAN+rVV10": [0.285, 0.185], "r²SCAN": [0.28, 0.185], "PBEsol": [0.276, 0.161], "LDA": [0.292, 0.16], "HSE06": [0.287, 0.202]}, "highest_climb_to_pass_the_defect_upwards_and_downwards_eV": {"r²SCAN+rVV10": [0.285, 0.254], "r²SCAN": [0.28, 0.25], "PBEsol": [0.276, 0.262], "LDA": [0.292, 0.289], "HSE06": [0.287, 0.261]}, "agreement": "The methods agree on the sign of the defect's binding energy to the wall, and span 5% of the largest value. The methods agree on the sign of the barrier of the step through the defect, as the mean of its two directions, less the clean wall's, and span 31% of the largest value. The methods agree on the sign of the highest climb to pass the defect, in the harder direction, less the clean wall's barrier, and span 12% of the largest value.", "as_the_wall_passes": {"states": ["defect deep in A", "wall 6.5 Å below the defect", "top of band 1", "wall 3.9 Å below the defect", "top of band 2", "wall 1.3 Å below the defect", "top of band 3", "wall 1.3 Å above the defect", "top of band 4", "wall 2.4 Å above the defect", "top of band 5", "wall 3.9 Å above the defect", "top of band 6", "wall 6.5 Å above the defect", "defect deep in B"], "energies_eV": {"r²SCAN+rVV10": [0.0, -0.018, 0.074, -0.022, 0.069, -0.157, 0.129, -0.056, -0.042, -0.087, 0.036, -0.008, 0.103, 0.018, 0.003], "r²SCAN": [0.0, -0.017, 0.071, -0.019, 0.064, -0.16, 0.12, -0.065, -0.054, -0.112, 0.027, -0.01, 0.097, 0.017, 0.003], "PBEsol": [0.0, -0.017, 0.076, -0.023, 0.059, -0.16, 0.116, -0.045, -0.033, -0.091, 0.037, -0.008, 0.106, 0.018, 0.003], "LDA": [0.0, -0.018, 0.088, -0.03, 0.061, -0.165, 0.127, -0.034, -0.016, -0.069, 0.05, -0.006, 0.122, 0.02, 0.004], "HSE06": [0.0, -0.016, 0.081, -0.015, 0.078, -0.163, 0.124, -0.078, -0.061, -0.131, 0.025, -0.01, 0.108, 0.019, 0.003]}}, "in_r²SCAN+rVV10": {"clean_wall_energy_mJ_per_m2": 268, "single_domain": {"lattice_Å": {"a": 5.231, "b": 5.018, "c": 5.043}, "change_of_polarisation_as_the_wall_passes_by_Berry_phases_µC_per_cm2": 136.1}, "deep_in_A": {"W in place of Hf": {"distances_to_the_nearest_counter_ions_Å": [1.83, 1.97, 1.97, 1.99, 2.01, 2.09, 2.17, 3.34], "Bader_charge": 3.15}, "furthest_move_of_a_host_atom": "O, by 0.19 Å"}, "deep_in_B": {"W in place of Hf": {"distances_to_the_nearest_counter_ions_Å": [1.83, 1.97, 1.97, 1.99, 2.01, 2.09, 2.17, 3.33], "Bader_charge": 3.15}, "furthest_move_of_a_host_atom": "O, by 0.20 Å"}, "at_the_lowest_of_the_wall's_places": {"W in place of Hf": {"distances_to_the_nearest_counter_ions_Å": [1.81, 1.93, 1.99, 2.05, 2.06, 2.07, 2.12, 3.23], "Bader_charge": 3.14}, "furthest_move_of_a_host_atom": "O, by 0.22 Å"}}, "from_the_last_filled_level_to_the_first_empty_one_on_the_k-mesh_deep_in_A_deep_in_B_and_at_the_lowest_place_eV": {"about": "The charged sheet bends the bands across this cell, which can narrow these by 1 eV or more, and in a squat cell its images can widen them. So they're neither the crystal's gap nor a lone defect's level.", "r²SCAN+rVV10": [1.51, 1.53, 1.58], "HSE06": [2.39, 2.4, 2.42], "with_the_walls_and_no_defect": {"r²SCAN+rVV10": 4.75, "HSE06": 5.88}}, "structure_in_r²SCAN+rVV10": {"about": "The atoms within 3.9 Å of the defect at the lowest of the wall's places, in Å from it.", "atoms": ["W 0.000 0.000 0.000", "O 0.295 1.622 -0.754", "O 0.516 0.863 1.649", "O 1.278 -0.696 -1.354", "O -1.132 -0.988 -1.391", "O 1.193 -1.340 1.008", "O -1.850 0.867 0.352", "O -1.212 -1.307 1.148", "O 3.063 0.915 0.437", "O 0.243 -3.170 -0.736", "Hf 2.506 -0.038 2.278", "Hf -2.479 -2.299 -0.323", "Hf 2.419 -2.369 -0.336", "Hf -2.537 -0.040 2.290", "O -0.440 0.949 -3.342", "Hf 0.179 -2.346 -2.649", "Hf -0.017 -2.383 2.628", "O 2.340 1.869 -2.161", "Hf -2.625 2.649 -0.336", "Hf 2.564 2.719 -0.323", "Hf -0.034 2.685 2.625", "Hf -2.370 0.026 -2.977", "Hf 0.197 2.727 -2.682", "O 1.254 3.527 1.068"]}, "run_times": ["r²SCAN+rVV10 relaxation of the unit cell in our DFT code, with starts or steps proposed by the learned potential PET-MAD, and its Berry phases (12 atoms): 73 s on 8 vCPUs (AMD EPYC).", "r²SCAN+rVV10 relaxations and elastic bands of a clean wall in our DFT code, with starts or steps proposed by the learned potential PET-MAD (96 atoms): 1,931 s on 8 vCPUs (AMD EPYC).", "r²SCAN+rVV10 single points in our DFT code, with a search for lower electronic states (96 atoms): 954 s on 8 vCPUs (AMD EPYC).", "r²SCAN+rVV10 relaxations and elastic bands of the clean wall in the defect's cell, in our DFT code, with starts or steps proposed by the learned potential PET-MAD (192 atoms): 2,864 s on 32 vCPUs (AMD EPYC).", "r²SCAN+rVV10 relaxations of the defect with the wall at one place, in our DFT code, with starts or steps proposed by the learned potential PET-MAD, 9 runs (192 atoms): 168 to 1,989 s each on 16 vCPUs (AMD EPYC, Intel Xeon).", "r²SCAN+rVV10 relaxations in our DFT code, where the defect's forms at the wall's places differed, from each other's, 2 runs (192 atoms): 11 to 493 s each on 16 vCPUs (AMD EPYC, Intel Xeon).", "a search by the learned potential PET-MAD for forms of the defect with one anion moved far, and r²SCAN+rVV10 relaxations in our DFT code of any low ones, 8 runs (192 atoms): 77 to 770 s each on 16 vCPUs (AMD EPYC, Intel Xeon).", "r²SCAN+rVV10 elastic bands of one step of the wall, in our DFT code, with starts or steps proposed by the learned potential PET-MAD, 5 runs (192 atoms): 1,393 to 5,375 s each on 16 vCPUs (AMD EPYC, Intel Xeon).", "r²SCAN+rVV10 elastic band in our DFT code, repeated with more images, with starts or steps proposed by the learned potential PET-MAD, 2 runs (192 atoms): 770 to 5,122 s each on 16 vCPUs (AMD EPYC, Intel Xeon).", "r²SCAN+rVV10 single points in our DFT code, with a search for lower electronic states, 2 runs (192 atoms): 1,357 to 15,920 s each on 16 vCPUs (AMD EPYC, Intel Xeon).", "r²SCAN relaxation of the unit cell in our DFT code, with starts or steps proposed by the learned potential PET-MAD, and its Berry phases (12 atoms): 61 s on 8 vCPUs (AMD EPYC).", "r²SCAN single points in our DFT code, with a search for lower electronic states, 2 runs (192 atoms): 1,471 to 6,082 s each on 16 vCPUs (AMD EPYC, Intel Xeon).", "PBEsol relaxation of the unit cell in our DFT code, with starts or steps proposed by the learned potential PET-MAD, and its Berry phases (12 atoms): 63 s on 8 vCPUs (AMD EPYC).", "PBEsol single points in our DFT code, with a search for lower electronic states, 2 runs (192 atoms): 311 to 1,058 s each on 16 vCPUs (AMD EPYC).", "LDA relaxation of the unit cell in our DFT code, with starts or steps proposed by the learned potential PET-MAD, and its Berry phases (12 atoms): 55 s on 8 vCPUs (AMD EPYC).", "LDA single points in our DFT code, with a search for lower electronic states, 2 runs (192 atoms): 309 to 821 s each on 16 vCPUs (AMD EPYC, Intel Xeon).", "HSE06 relaxation of the unit cell in our DFT code, with starts or steps proposed by the learned potential PET-MAD (12 atoms): 63 s on 8 vCPUs (AMD EPYC).", "HSE06 single points in our DFT code, with a search for lower electronic states (192 atoms): 183 s on one H200.", "HSE06 single points in our DFT code, with a search for lower electronic states (192 atoms): 429 s on one H100."]}